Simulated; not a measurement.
{"formula": "Ba2RhPdBi4", "space_group": "Amm2", "property": "orbital make-up of the electronic states", "method": {"name": "r²SCAN+rVV10, with Löwdin's projections of the states", "program": "our DFT code", "known_error": "In our tests on 61 crystals, our DFT code and VASP agreed within 0.05 eV on a centre and 1 point on a share nine times in ten, but another choice of orbitals often changes a share by 10 to 60% of itself, and typically moves a centre by 0.1 eV, or by 0.3 for an early metal's d and 0.7 for a metal's p."}, "notes": ["Our DFT code projects the states on free atoms' orbitals, made orthogonal by Löwdin's method, and our own script averages over energy, so counts and shares are approximate.", "A shell's centre is the mean energy of the middle 80% of its filled states, over all its element's atoms, and its marks are the means around their 10% and 90% points. Its count includes its share of the bonds, so a formally empty shell has one too.", "Energies are from the Fermi level, and states are counted down to −12 eV, or −17 for Ba 5p, Bi 6s and Bi 6p. A shell may have gaps between its marks, so its centre is a mean and needn't be a level. Weight in a distant band can pull a mark far out, and the centre too.", "Densities of states are of both spins, and are converged to about 5%, except beside narrow peaks and in dips. Those at the Fermi level are averaged over about 0.1 eV, so beside a steep edge they take in its tail.", "The rest of the states lies in shells that aren't named, such as most elements' outer s, or in no orbital, as between the atoms. Most metals' empty p shells aren't projected on, so their neighbours' counts and shares take in part of that weight.", "The empty d shell of Ba is projected on for the shares, and not for the counts.", "The d shell of Ba is wide enough to take in part of the neighbours' states, so its weight at the Fermi level can be too high.", "These states are calculated without spin–orbit coupling, which would split Ba 5p and Bi 6p."], "structure": {"cell": {"a": 5.046, "b": 4.958, "c": 19.21}, "sites": [["Ba", "2a", 0, 0, 0], ["Ba", "2b", 0.5, 0, 0.2146], ["Rh", "2a", 0, 0, 0.7967], ["Pd", "2b", 0.5, 0, 0.4231], ["Bi", "2a", 0, 0, 0.3577], ["Bi", "2a", 0, 0, 0.6586], ["Bi", "2b", 0.5, 0, 0.5639], ["Bi", "2b", 0.5, 0, 0.8553]], "relaxed_in": "r²SCAN+rVV10", "starting_structure": "a calculated one from the Open Quantum Materials Database"}, "values": {"filled_shells": {"Ba 5p": {"electrons_per_atom": 6.0, "centre_eV": -13.98, "lower_mark_eV": -14.2, "upper_mark_eV": -13.4}, "Rh 4d": {"electrons_per_atom": 8.6, "centre_eV": -2.22, "lower_mark_eV": -3.8, "upper_mark_eV": -0.9}, "Pd 4d": {"electrons_per_atom": 9.4, "centre_eV": -3.1, "lower_mark_eV": -4.2, "upper_mark_eV": -1.7}, "Bi 6s": {"electrons_per_atom": 1.8, "centre_eV": -11.05, "lower_mark_eV": -12.3, "upper_mark_eV": -6.8}, "Bi 6p": {"electrons_per_atom": 3.7, "centre_eV": -2.74, "lower_mark_eV": -5.4, "upper_mark_eV": -0.7}}, "states_at_the_fermi_level_per_eV_per_atom": 0.39, "mean_states_per_eV_per_atom_in_ranges_from_the_fermi_level": {"−1.5 to 0 eV": 0.66, "−0.3 to 0 eV": 0.36, "0 to 0.3 eV": 0.39, "0 to 1.5 eV": 0.45}, "shares_at_the_fermi_level_percent": {"Bi 6p": 49, "Rh 4d": 18, "Ba 5d": 17, "Pd 4d": 7, "Bi 6s": 4, "the rest": 5}, "states_at_the_fermi_level_per_eV_per_atom_of_its_element": {"Ba 5d": 0.27, "Rh 4d": 0.55, "Pd 4d": 0.22, "Bi 6s": 0.03, "Bi 6p": 0.38}}, "ground_state": {"method": "r²SCAN+rVV10", "program": "our DFT code", "energy_above_hull_meV_per_atom": 0, "magnetic_order": "none"}, "notes_on_the_results": {"notes": ["Within 1.5 eV of the Fermi level the density of states, per eV and atom and averaged over about 0.1 eV, is highest (0.89) at −1.05 eV. Within 1.5 eV of the Fermi level it is lowest (0.35) at −0.10 eV."]}, "run_times": {"this_property": ["Our DFT code, r²SCAN+rVV10 single point with density of states, 2 runs (8 atoms, 448 k-points, 2,548-point k-mesh for the density of states): 85 to 88 s each on 16 vCPUs (AMD EPYC).", "Of these, the runs added for the analysis of the shells (methods run: r²SCAN+rVV10) used 23 vCPU-minutes.", "Of these, the runs added for the analysis of the Fermi level (methods run: r²SCAN+rVV10) used 23 vCPU-minutes.", "A calculation may also rest on runs that weren't added for it."]}}